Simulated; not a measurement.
{"formula": "Ca8Ag2In", "space_group": "Cm", "property": "electric field gradients and quadrupole couplings", "method": {"name": "r²SCAN", "program": "dft", "known_error": "In our tests on 74 crystals, 83 quadrupole couplings of various elements lay typically 10% from the measured ones, and within 25% four times in five, though small ones can be far off."}, "notes": ["The gradients are for atoms at rest. Vzz is the tensor's principal value of largest size. A coupling is the size of eQVzz/h, for the isotope's tabulated quadrupole moment Q (Stone, IAEA, INDC(NDS)-0833, 2021). A site's number counts its element's sites in the structure's order.", "Spin–orbit coupling is left out, which can move the gradients at and beside In. In our tests it moved some heavy elements' by next to nothing, and Bi's in Bi₂Se₃ by over half."], "caution": "Some of these results are doubtful; see the notes after them.", "values": {"sites": {"Ca1": {"Vzz_1e21_V_per_m2": 1.3, "asymmetry": 0.7, "isotope": "43Ca", "quadrupole_coupling_size_MHz": 1.28, "highest_NQR_line_MHz": 0.26}, "Ca2": {"Vzz_1e21_V_per_m2": 1.0, "asymmetry": 0.59, "isotope": "43Ca", "quadrupole_coupling_size_MHz": 0.991, "highest_NQR_line_MHz": 0.205}, "Ca3": {"Vzz_1e21_V_per_m2": -0.77, "asymmetry": 0.63, "isotope": "43Ca", "quadrupole_coupling_size_MHz": 0.763, "highest_NQR_line_MHz": 0.157}, "Ca4": {"Vzz_1e21_V_per_m2": -0.98, "asymmetry": 0.71, "isotope": "43Ca", "quadrupole_coupling_size_MHz": 0.966, "highest_NQR_line_MHz": 0.196}, "Ca5": {"Vzz_1e21_V_per_m2": 1.66, "asymmetry": 0.97, "isotope": "43Ca", "quadrupole_coupling_size_MHz": 1.64, "highest_NQR_line_MHz": 0.315}, "Ca6": {"Vzz_1e21_V_per_m2": 1.48, "asymmetry": 0.88, "isotope": "43Ca", "quadrupole_coupling_size_MHz": 1.46, "highest_NQR_line_MHz": 0.287}, "Ca7": {"Vzz_1e21_V_per_m2": -0.35, "asymmetry": 0.28, "isotope": "43Ca", "quadrupole_coupling_size_MHz": 0.343, "highest_NQR_line_MHz": 0.073}, "Ca8": {"Vzz_1e21_V_per_m2": 0.59, "asymmetry": 0.07, "isotope": "43Ca", "quadrupole_coupling_size_MHz": 0.58, "highest_NQR_line_MHz": 0.124}, "Ag1": {"Vzz_1e21_V_per_m2": -3.02, "asymmetry": 0.76}, "Ag2": {"Vzz_1e21_V_per_m2": 2.47, "asymmetry": 0.68}, "In": {"Vzz_1e21_V_per_m2": -7.9, "asymmetry": 0.49, "Vzz_axis": "along b", "isotope": "115In", "quadrupole_coupling_size_MHz": 147, "highest_NQR_line_MHz": 24.1}}}, "structure": {"cell": {"a": 19.027, "b": 5.329, "c": 7.467, "beta": 107.08}, "sites": [["Ca", "2a", 0, 0, 0], ["Ca", "2a", 0.0577, 0, 0.5784], ["Ca", "2a", 0.2336, 0, 0.0762], ["Ca", "2a", 0.3681, 0, 0.812], ["Ca", "2a", 0.4345, 0, 0.3306], ["Ca", "2a", 0.6252, 0, 0.2268], ["Ca", "2a", 0.6968, 0, 0.7416], ["Ca", "2a", 0.8235, 0, 0.4552], ["Ag", "2a", 0.5322, 0, 0.7872], ["Ag", "2a", 0.8469, 0, 0.0659], ["In", "2a", 0.2136, 0, 0.4851]], "relaxed_in": "r²SCAN", "starting_structure": "a calculated one from the Alexandria database"}, "ground_state": {"method": "r²SCAN", "program": "dft", "energy_above_hull_meV_per_atom": 45, "magnetic_order": "none"}, "notes_on_the_results": {"notes": ["By Löwdin's projections, In's p orbital along the axis of Vzz holds 1.13 electrons, and the two across it 1.04 each on average. These counts move charge from anions to cations, so they compare only between sites with like neighbours, and to about 0.03 electron. In our tests an imbalance of under 0.2 electron followed the gradient poorly.", "At Ca1, Ca2, Ca3, Ca4, Ca5, Ca6, Ca7, Ca8, Ag1 and Ag2, a coarser mesh of k-points may change the gradient by up to a quarter, or by 0.04 × 10²¹ V/m² where it is small.", "Where the asymmetry is near 1, Vzz's sign and axis say little."]}, "run_times": {"this_property": ["r²SCAN single point with electric field gradients, 2 runs (11 atoms): 17 s (240 k-points) and 36 s (576 k-points) on 16 vCPUs (AMD EPYC).", "r²SCAN single point (11 atoms, 240 k-points): 27 s on 16 vCPUs (AMD EPYC).", "Together these used 21 vCPU-minutes."]}}